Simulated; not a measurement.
{"formula": "Mn3CoAs2", "space_group": "P-4m2", "property": "Bader charges", "method": {"name": "r²SCAN, with Bader's analysis of the density", "program": "our DFT code", "known_error": "In our tests on over 100 crystals, our DFT code's and VASP's mean charges of an element differed by 0.01 e in the median, and by about 0.3 e at most, in perchlorates, where our DFT code's match a calculation with all the electrons."}, "notes": ["Sites are numbered by element in the order of the structure's list, and are given only where an element's atoms differ by 0.05 e or more.", "A Bader charge is not an oxidation state: in a salt it's usually smaller, and in an alloy it also counts how the atoms share the space.", "Our own script averages the atoms' charges, and gives any maximum of the density on a bond between two like atoms of a non-metal or metalloid to those atoms.", "Electrons between the atoms, as in an electride, count as an atom's unless the density has a maximum there.", "The remaining notes are on the crystal's structure and ground state.", "r²SCAN puts the magnetic metals Cr, Fe and Co too low in energy beside many of their compounds, so one that has been made can seem unstable, most of all where that element is among its competing phases.", "r²SCAN can give a metal moments that are too large, or that the real one lacks, and can choose the wrong order.", "r²SCAN's large moments on Mn made several metals' volumes over 5% too large in our tests."], "structure": {"cell": {"a": 3.781, "c": 6.252}, "sites": [["Mn", "1a", 0, 0, 0], ["Mn", "2g", 0, 0.5, 0.3294], ["Co", "1b", 0.5, 0.5, 0], ["As", "2g", 0, 0.5, 0.736]], "relaxed_in": "r²SCAN", "starting_structure": "a calculated one from the Alexandria database"}, "values": {"mean_charges_e": {"Mn": 0.77, "Co": -0.01, "As": -1.16}, "charges_of_unlike_sites_e": {"Mn1": 0.6, "Mn2": 0.86}, "mean_basin_volumes_Å3": {"Mn": 11.8, "Co": 12.1, "As": 20.9}}, "ground_state": {"method": "r²SCAN", "program": "our DFT code", "energy_above_hull_meV_per_atom": 16, "magnetic_order": "antiferromagnetic"}, "run_times": {"this_property": ["Our DFT code, r²SCAN single point with Bader charges (12 atoms, 486 k-points, spin-polarised): 34 s on 16 vCPUs (AMD EPYC)."]}}